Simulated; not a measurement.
{"formula": "SrNi4Sn6", "space_group": "I-42m", "property": "orbital make-up of the electronic states", "method": {"name": "r²SCAN, with Löwdin's projections of the states", "program": "our DFT code", "known_error": "In our tests on 61 crystals, our DFT code and VASP agreed within 0.05 eV on a centre and 1 point on a share nine times in ten, but another choice of orbitals often changes a share by 10 to 60% of itself, and typically moves a centre by 0.1 eV, or by 0.3 for an early metal's d and 0.7 for a metal's p."}, "notes": ["Our DFT code projects the states on free atoms' orbitals, made orthogonal by Löwdin's method, and our own script averages over energy, so counts and shares are approximate.", "A shell's centre is the mean energy of the middle 80% of its filled states, over all its element's atoms, and its marks are the means around their 10% and 90% points. Its count includes its share of the bonds, so a formally empty shell has one too.", "Energies are from the Fermi level, and states are counted down to −12 eV, or −17 for Sn 5s and Sn 5p. A shell may have gaps between its marks, so its centre is a mean and needn't be a level. Weight in a distant band can pull a mark far out, and the centre too.", "Densities of states are of both spins, and are converged to about 5%, except beside narrow peaks and in dips. Those at the Fermi level are averaged over about 0.1 eV, so beside a steep edge they take in its tail.", "The rest of the states lies in shells that aren't named, such as most elements' outer s, or in no orbital, as between the atoms. Most metals' empty p shells aren't projected on, so their neighbours' counts and shares take in part of that weight.", "The empty d shell of Sr is projected on for the shares, and not for the counts.", "The d shell of Sr is wide enough to take in part of the neighbours' states, so its weight at the Fermi level can be too high.", "These states are calculated without spin–orbit coupling, which would split Sn 5p."], "structure": {"cell": {"a": 6.819, "c": 9.433}, "sites": [["Sr", "2a", 0, 0, 0], ["Ni", "8i", 0.161, 0.161, 0.416], ["Sn", "4c", 0, 0.5, 0], ["Sn", "8i", 0.1886, 0.1886, 0.699]], "relaxed_in": "r²SCAN", "starting_structure": "a calculated one from the Open Quantum Materials Database"}, "values": {"filled_shells": {"Ni 3d": {"electrons_per_atom": 9.0, "centre_eV": -2.25, "lower_mark_eV": -3.6, "upper_mark_eV": -1.2}, "Sn 5s": {"electrons_per_atom": 1.5, "centre_eV": -7.75, "lower_mark_eV": -10.3, "upper_mark_eV": -3.1}, "Sn 5p": {"electrons_per_atom": 2.8, "centre_eV": -3.56, "lower_mark_eV": -7.7, "upper_mark_eV": -1.0}}, "states_at_the_fermi_level_per_eV_per_atom": 0.54, "mean_states_per_eV_per_atom_in_ranges_from_the_fermi_level": {"−1.5 to 0 eV": 0.48, "−0.3 to 0 eV": 0.52, "0 to 0.3 eV": 0.58, "0 to 1.5 eV": 0.46}, "shares_at_the_fermi_level_percent": {"Ni 3d": 42, "Sn 5p": 37, "Sn 5s": 12, "Sr 4d": 6, "the rest": 4}, "states_at_the_fermi_level_per_eV_per_atom_of_its_element": {"Sr 4d": 0.37, "Ni 3d": 0.62, "Sn 5s": 0.11, "Sn 5p": 0.36}}, "ground_state": {"method": "r²SCAN", "program": "our DFT code", "energy_above_hull_meV_per_atom": 95, "magnetic_order": "none"}, "notes_on_the_results": {"notes": ["Within 1.5 eV of the Fermi level the density of states, per eV and atom and averaged over about 0.1 eV, is highest (1.02) at the lower end of that range. Within 1.5 eV of the Fermi level it is lowest (0.094) at −1.25 eV."]}, "run_times": {"this_property": ["Our DFT code, r²SCAN single point with density of states, 2 runs (11 atoms, 8×8×8 k-mesh, 14×14×14 k-mesh for the density of states): 90 s to 1.8 min each on 16 vCPUs (Intel Xeon).", "Of these, the runs added for the analysis of the shells (methods run: r²SCAN) used 24 vCPU-minutes.", "Of these, the runs added for the analysis of the Fermi level (methods run: r²SCAN) used 28 vCPU-minutes.", "A calculation may also rest on runs that weren't added for it."]}}